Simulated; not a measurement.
{"fragment": "CHCHCHCCH", "formula": "C5H4", "face": "Cu(111)", "about": "Part of a network of reactions for the thermal atomic layer deposition of Cu on itself. The slab was cut from the crystal at rev-vdW-DF2's lattice (a = 3.608 Å), and is 6.2 Å thick, with its lowest 50% of atoms held. In rev-vdW-DF2's tests of this slab with Cl, CO and an adatom, a finer k-mesh than the energies' moved an energy of adsorption by up to 0.02 eV (1.4%), a wider cell (where the site was the same) by 0.03 eV (2.2%), and more held layers by 0.04 eV (3.0%), where the percentages are of those energies' mean size.", "method": "Plane-wave PAW DFT. rev-vdW-DF2 made the structures and vibrations, from starts that learned potentials proposed, and r²SCAN+rVV10, optB88-vdW and RPBE are single points on those structures. optB88-vdW is close kin to rev-vdW-DF2, so their agreement shows little, and RPBE has no dispersion, so it binds large fragments too weakly. A star marks what is adsorbed. Each fragment is alone in its cell on a clean face, where a film that grows is crowded and rough. Energies are electronic, with no zero-point energy unless they say so. The slab is Cu64, with its lowest 32 atoms held, in a cell of 0.90 nm² by 22.5 Å, with a dipole correction. Its k-mesh is 2×2 shifted for structures and 4×4 shifted for energies, which are extrapolated from a Gaussian smearing of 0.2 eV. Each energy had a search for lower electronic states. rev-vdW-DF2's also tested for a magnet, and the other methods have spin only where it found one. Free molecules and solids were relaxed in rev-vdW-DF2 too, in cells and meshes of their own, and each method has one cutoff for them and the slab. Atoms count as bonded within 1.22 times the sum of their covalent radii plus 0.1 Å, and hollows of different stacking aren't told apart. Wavenumbers are with the slab held still, so by the reduced mass the stretch of a bond to one of its atoms is too low, by up to about half where that atom is much the lighter.", "search": "The learned potential PET-MAD relaxed 112 starts, which were made by docking it at random sites. It then tried 96 changes to the lowest. Another learned potential relaxed 144 more starts. DFT relaxed 5 of the proposed structures.", "known_errors": ["Against 9 binding energies of H, O and small molecules on Ru, Rh and Ir, derived from measurements, the mean absolute error was 0.33 eV (29% of the mean size) in rev-vdW-DF2, 0.49 (43%) in r²SCAN+rVV10, 0.33 (29%) in optB88-vdW and 0.29 (25%) in RPBE. In rev-vdW-DF2, all of them were too strong. RPBE's error is mostly that of NH₃ and two alkanes, which it binds too weakly or not at all. In rev-vdW-DF2, 7 differences between them of over 0.2 eV (0.61 on average) were 25% off, and 100% had the right sign. So rev-vdW-DF2 missed our pass mark (0.2 eV and 25%, with differences under 50% off and 85% right in sign). Trends between faces are barely tested. No measured case had a halogen, a precursor or a large ligand, or was on Mo or a compound.", "A random 75 early fragments were searched again, about three times as hard and from another seed. In rev-vdW-DF2 that found a state over 0.1 eV lower (3% of a mean formation energy) in 6 of them, by at most 0.8 eV. The larger ones among them had had about 50 to 65 starts on PET-MAD, where later ones have 112."], "first_starts_that_became_something_else_on_PET-MAD": {"cyclo[C(CH)CHCHCH]*": 4, "cyclo[CCHCHCHCH]*": 4, "cyclo[CH(CCH)CHCH]*": 3}, "formation_energy_eV": {"reaction": "5 CH4(g) → CHCHCHCCH* + 8 H2(g)", "rev-vdW-DF2": 7.35, "r²SCAN+rVV10": 7.67, "optB88-vdW": 7.38, "RPBE": 8.98, "range": "1.63 eV, 21% of their mean size (0.32 eV without RPBE)", "signs": "agree"}, "in_rev-vdW-DF2": {"bonded": "C to 3 Cu (×3)", "bonds_to_the_slab_Å": {"C1–Cu(s)": [2.03, 2.08, 2.08], "C3–Cu(s)": [2.08, 2.15, 2.15], "C8–Cu(s)": [2.06, 2.07, 2.26]}, "own_bonds_Å": {"C1–H2": 1.1, "C1–C3": 1.39, "C3–C4": 1.42, "C4–H5": 1.1, "C4–C6": 1.38, "C6–H7": 1.1, "C6–C8": 1.43, "C8–H9": 1.11}, "bader_charge_e": -1.09, "bader_charges_e": {"C1": -0.41, "H2": 0.06, "C3": -0.33, "C4": -0.01, "H5": 0.02, "C6": 0.0, "H7": 0.02, "C8": -0.46, "H9": 0.03}, "work_function_eV": {"clean": 5.02, "with_it": 4.48}, "d_band_centre_of_the_bonded_atoms_when_clean_eV": -2.44, "largest_move_of_a_slab_atom_Å": 0.15, "wavenumbers_cm-1": "100 121 234 269 275 293 299 347 438 506 519 681 693 782 911 924 1027 1098 1159 1195 1289 1396 1443 2860 2954 3003 3023", "poses_and_their_eV_above_it_on_the_structures_mesh": [["C to 3 Cu (×2); C to 2 Cu", -0.07], ["C to 3 Cu (×3)", 0.0], ["C to 3 Cu (×2); C to 2 Cu", 0.02], ["C to 3 Cu (×2); C to 1 Cu (×2); C to 2 Cu", 0.17]], "structure_Å": "C1 0.00 0.00 1.45; H2 -0.51 0.30 2.38; C3 1.20 -0.70 1.53; C4 1.88 -1.10 2.71; H5 1.42 -0.84 3.67; C6 3.08 -1.79 2.72; H7 3.49 -2.03 3.71; C8 3.85 -2.23 1.60; H9 4.76 -2.74 1.98; Cu(s) -0.14 -1.55 0.07; Cu(s) -1.29 0.75 0.08; Cu(s) 1.27 0.89 0.08; Cu(s) 2.46 -1.42 0.03; Cu(s) 3.69 -3.64 0.11; Cu(s) 5.00 -1.37 0.11"}, "run_times": ["a search for a fragment's poses with the learned potential PET-MAD (73 atoms): 770 s on 16 vCPUs (Intel Xeon).", "relaxations with a learned potential, and not DFT (73 atoms): 25 s on one shared H100.", "rev-vdW-DF2 relaxation of a slab, 6 runs (64 to 73 atoms): 33 to 436 s each on 16 vCPUs (AMD EPYC, Intel Xeon).", "rev-vdW-DF2 single point on a slab, with a search for lower electronic states, 4 runs (64 to 73 atoms): 61 to 373 s each on 16 vCPUs (AMD EPYC, Intel Xeon).", "r²SCAN+rVV10 single point on a slab, with a search for lower electronic states, 2 runs (64 to 73 atoms): 156 to 279 s each on 16 vCPUs (AMD EPYC).", "optB88-vdW single point on a slab, with a search for lower electronic states, 2 runs (64 to 73 atoms): 51 to 100 s each on 16 vCPUs (AMD EPYC).", "RPBE single point on a slab, with a search for lower electronic states, 2 runs (64 to 73 atoms): 42 to 52 s each on 16 vCPUs (AMD EPYC).", "rev-vdW-DF2 force constants of an adsorbate by finite differences in the DFT code, 2 runs (73 atoms): 602 to 964 s each on 16 vCPUs (Intel Xeon)."]}